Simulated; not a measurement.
{"formula": "TlMoH2Br8", "space_group": "P-1", "property": "refractive index and optical absorption", "method": {"name": "r²SCAN+U+rVV10 by independent particles, moved to HSE06's gap, without excitons, local fields, phonons or spin–orbit coupling", "program": "dft", "known_error": "We have no test on magnets, and in our tests on 54 other crystals with direct gaps over 1.2 eV, it missed the refractive index measured below the gap by 3% on average."}, "notes": ["Spin–orbit coupling, which is left out, may change the gap and this spectrum.", "The onsets share the error of HSE06's gap. In our one test on a magnet of a 4d or 5d metal HSE06's gap was about 2 eV wider than the measured one, and in 44 magnetic insulators of 3d metals it missed by 0.7 eV on average.", "Coordinates of k are in the reciprocal axes of the conventional cell.", "The remaining notes are on the crystal's structure and ground state.", "r²SCAN+U+rVV10 can choose the wrong magnetic order, or give one to a crystal that really has none."], "caution": "The crystal's structure or ground state is in some doubt; see the notes after the results.", "values": {"refractive_index_at_long_wavelengths": 2.42, "electronic_permittivity": 5.85, "refractive_index_at_589_nm": 2.4, "refractive_index_at_589_nm_by_polarisation": {"at 36° from a": 1.48, "at 43° from b": 2.35, "at 54° from c": 3.17}, "birefringence_at_long_wavelengths": 0.24, "birefringence_at_589_nm": 1.685, "abbe_number": null, "onset_of_direct_absorption_at_1_per_μm_eV": 1.1, "onset_above_band_gap_eV": 0.54, "onset_of_direct_absorption_at_10_per_μm_eV": 1.61, "direct_absorption_at_589_nm_per_μm": 19, "efficiency_of_an_ideal_solar_cell_0.5_μm_thick_by_direct_absorption_percent": 11.5}, "structure": {"cell": {"a": 6.711, "b": 7.32, "c": 7.425, "alpha": 67.75, "beta": 88.38, "gamma": 87.37}, "sites": [["Tl", "1a", 0, 0, 0], ["Mo", "1g", 0, 0.5, 0.5], ["H", "2i", 0.2936, 0.317, 0.127], ["Br", "2i", 0.1658, 0.1543, 0.6052], ["Br", "2i", 0.1796, 0.5969, 0.1633], ["Br", "2i", 0.2885, 0.6152, 0.6277], ["Br", "2i", 0.3803, 0.1235, 0.1501]], "relaxed_in": "r²SCAN+U+rVV10 (U = 2.7 eV on Mo)", "starting_structure": "a calculated one from the Alexandria database"}, "ground_state": {"method": "r²SCAN+U+rVV10", "program": "dft", "energy_above_hull_meV_per_atom": 92, "magnetic_order": "ferromagnetic", "kind_of_order_is_decided_in_this_method": false}, "notes_on_the_results": {"notes": ["Every transition is moved up by 0.37 eV, which makes the least direct gap 1.09 eV, as in HSE06. The band gap in HSE06 is 0.57 eV, and without a phonon or the flip of a spin nothing is absorbed between the two.", "The transition across r²SCAN+U+rVV10's least direct gap, at a point near k = (0.48, 0.11, 0.27), is weak: its Kane energy 2|p|²/m is 0.03 eV, as a mean over polarisations. The first transition at that point whose mean Kane energy is 1 eV or more lies 2.39 eV higher.", "Some polarisation reaches 1 per μm at 1.09 eV, and at 1.58 eV all of them do, a spread of 0.49 eV. The first polarisation lies at 18° from a and the last at 32° from c, 84° apart.", "Up to 8 eV, the mean ε₂, smoothed by 0.1 eV, has 5 peaks, of which the lowest in energy and the most prominent are 1.5 at 1.2 eV, 4.3 at 2.1 eV, 3.2 at 2.8 eV and 4.2 at 6.4 eV.", "Light of 589 nm lies above the direct gap, so the index there is the real part of a complex one, which we haven't tested and which can change fast with the wavelength. The mean index doesn't rise from 656 nm to 486, where it is 2.64 and 2.09, so it has no Abbe number.", "Sunlight (AM1.5G) offers 64.0 mA/cm² above the band gap of 0.57 eV, of which a film 500 nm thick on a mirror, with no reflection at its front, absorbs 43.0 by direct transitions. With only the radiative loss of a perfect absorber with that gap, a film's efficiency would be 11.5%.", "In a magnet one shift for all transitions is crude, and those within an ion's own shell, which colour many such crystals, are missing. Local fields would lower the index and the absorption most for light polarised perpendicular to its chains. With Tl, spin–orbit coupling could lower the edge by anything from almost nothing to about 1.2 eV, and no value from this spectrum is corrected for that. If p, d or f levels of Tl form a band edge, spin–orbit coupling mixes them, which can brighten a weak or forbidden transition, though not one that parity forbids, and can shrink the spread between polarisations.", "The remaining notes are on the crystal's structure and ground state.", "The magnetic order is undecided, since the lowest states are too close to rank with confidence.", "The gap depends on the order: in r²SCAN+U+rVV10 and on the same k-points, another state, with opposed spins and no net moment, has a gap that is 0.06 eV wider.", "The gap in r²SCAN+U+rVV10 may be too narrow, but a U on Mo or W can also open a gap in a crystal that is really a metal."]}, "run_times": {"this_property": ["HSE06 single point with band energies, 2 runs (12 atoms, 3×3×3 k-mesh, bands at 11 k-points, spin-polarised): 40 to 76 s each on 16 vCPUs.", "PBEsol+U single point, 6 runs (12 atoms, 8 k-points, spin-polarised): 15 to 22 s each on 4 vCPUs (Intel Xeon), summing to 1.7 min.", "PBEsol+U search for the lowest filling of the orbitals (12 atoms, 8 k-points, spin-polarised, light settings): 69 s on 4 vCPUs (Intel Xeon).", "r²SCAN+U+rVV10 single point with independent-particle optics (12 atoms, 144 k-points, 36-point k-mesh for the optics, 109 bands, k·p interpolation between the k-points, spin-polarised): 48 s on 16 vCPUs (Intel Xeon).", "r²SCAN+U+rVV10 single point with independent-particle optics (12 atoms, 144 k-points, 1 k-point for the optics, 24 empty bands, spin-polarised): 66 s on 16 vCPUs (Intel Xeon).", "Together these used 73 vCPU-minutes."]}}